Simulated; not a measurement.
{"formula": "Rb3TaTe4", "space_group": "I-43m", "property": "Bader charges", "method": {"name": "r²SCAN+rVV10, with Bader's analysis of the density", "program": "our DFT code", "known_error": "In our tests on over 100 crystals, our DFT code's and VASP's mean charges of an element differed by 0.01 e in the median, and by about 0.3 e at most, in perchlorates, where our DFT code's match a calculation with all the electrons."}, "notes": ["A Bader charge is not an oxidation state: in a salt it's usually smaller, and in an alloy it also counts how the atoms share the space.", "Our own script averages the atoms' charges, and gives any maximum of the density on a bond between two like atoms of a non-metal or metalloid to those atoms.", "The values leave out spin–orbit coupling.", "The remaining notes are on the crystal's structure and ground state.", "The gap in r²SCAN+rVV10 is typically 20 to 30% too narrow, by our tests.", "With spin–orbit coupling a gap in r²SCAN+rVV10 is usually too narrow, so it needn't be nearer the real one than the gap without."], "caution": "The crystal's structure or ground state is in some doubt; see the notes after the results.", "structure": {"cell": {"a": 8.732}, "sites": [["Rb", "6b", 0, 0.5, 0.5], ["Ta", "2a", 0, 0, 0], ["Te", "8c", 0.1736, 0.1736, 0.1736]], "relaxed_in": "r²SCAN+rVV10", "starting_structure": "a calculated one, made by putting other elements into a structure from the Materials Project or the Crystallography Open Database and relaxing it with the learned potential PET-OMat"}, "values": {"mean_charges_e": {"Rb": 0.79, "Ta": 1.48, "Te": -0.97}, "mean_basin_volumes_Å3": {"Rb": 30.9, "Ta": 19.0, "Te": 55.3}}, "ground_state": {"method": "r²SCAN+rVV10", "program": "our DFT code", "energy_above_hull_meV_per_atom": 42, "magnetic_order": "none"}, "notes_on_the_results": {"notes": ["The remaining notes are on the crystal's structure and ground state.", "The crystal lies 42 meV per atom above another structure of this formula, one built by analogy with a form of Rb₃TaO₄, in space group Pnma."]}, "run_times": {"this_property": ["Our DFT code, r²SCAN+rVV10 single point with Bader charges (8 atoms, 5×5×5 k-mesh): 25 s on 4 vCPUs (Intel Xeon)."]}}